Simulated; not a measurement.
{"formula": "Co2TaTe2", "space_group": "Pnma", "property": "Bader charges", "method": {"name": "r²SCAN+rVV10, with Bader's analysis of the density", "program": "our DFT code", "known_error": "In our tests on over 100 crystals, our DFT code's and VASP's mean charges of an element differed by 0.01 e in the median, and by about 0.3 e at most, in perchlorates, where our DFT code's match a calculation with all the electrons."}, "notes": ["Sites are numbered by element in the order of the structure's list, and are given only where an element's atoms differ by 0.05 e or more.", "A Bader charge is not an oxidation state: in a salt it's usually smaller, and in an alloy it also counts how the atoms share the space.", "Our own script averages the atoms' charges, and gives any maximum of the density on a bond between two like atoms of a non-metal or metalloid to those atoms.", "Electrons between the atoms, as in an electride, count as an atom's unless the density has a maximum there.", "The values leave out spin–orbit coupling.", "The remaining notes are on the crystal's structure and ground state.", "r²SCAN+rVV10 can give a metal moments that are too large, or that the real one lacks, and can choose the wrong order.", "r²SCAN puts the magnetic metals Cr, Fe and Co too low in energy beside many of their compounds, so this crystal's energy above the hull may be too high."], "structure": {"cell": {"a": 18.21, "b": 6.601, "c": 6.58}, "sites": [["Co", "8d", 0.1844, 0.0345, 0.0409], ["Co", "8d", 0.1845, 0.0355, 0.6552], ["Ta", "4c", 0.2342, 0.25, 0.3477], ["Ta", "4c", 0.2775, 0.25, 0.8484], ["Te", "4c", 0.0893, 0.25, 0.8491], ["Te", "4c", 0.3887, 0.25, 0.346], ["Te", "8d", 0.0978, 0.006, 0.3482]], "relaxed_in": "r²SCAN+rVV10", "starting_structure": "a calculated one from the Materials Project"}, "values": {"mean_charges_e": {"Co": -0.36, "Ta": 1.32, "Te": -0.3}, "charges_of_unlike_sites_e": {"Te1": -0.2, "Te2": -0.27, "Te3": -0.37}, "mean_basin_volumes_Å3": {"Co": 12.5, "Ta": 13.7, "Te": 30.1}}, "ground_state": {"method": "r²SCAN+rVV10", "program": "our DFT code", "energy_above_hull_meV_per_atom": 52, "magnetic_order": "antiferromagnetic"}, "run_times": {"this_property": ["Our DFT code, r²SCAN+rVV10 single point with Bader charges (40 atoms, 120 k-points, spin-polarised): 17 min on 16 vCPUs (AMD EPYC)."]}}